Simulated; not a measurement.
{"formula": "FeCo3", "space_group": "Fm-3m", "property": "vacancy", "of": {"defect": "Co vacancy", "site": ["Co", "8c", 0.25, 0.25, 0.25], "charge": 0}, "method": {"name": "r²SCAN supercell, relaxed in a fixed cell", "program": "dft", "known_error": "In 25 pure metals the vacancy's energy was 0.3 eV from the measured one on average and up to 1.1 eV off; no alloy or metallic compound was checked, and of magnetic compounds only two oxides, whose O vacancies were 0.3 and 0.9 eV too high."}, "notes": ["It is in a ferromagnetic supercell of 64 atoms that repeats every 9.8 Å.", "An element's sites are numbered in the order in which the structure lists them.", "The remaining notes are on the crystal's structure and ground state.", "r²SCAN puts the magnetic metals Cr, Fe and Co too low in energy beside many of their compounds, so one that has been made can seem unstable, most of all where that element is among its competing phases.", "r²SCAN can give a metal moments that are too large, or that the real one lacks, and can choose the wrong order."], "caution": "Some of these results are doubtful; see the notes after them.", "structure": {"cell": {"a": 5.634}, "sites": [["Fe", "4a", 0, 0, 0], ["Co", "4b", 0.5, 0.5, 0.5], ["Co", "8c", 0.25, 0.25, 0.25]], "relaxed_in": "r²SCAN", "starting_structure": "an ordered model of a disordered alloy, made by putting other elements into a structure from the Materials Project or the Crystallography Open Database and relaxing it with the learned potential PET-OMat"}, "values": {"formation_energy_with_its_atom_put_in_its_element_eV": 1.56, "the_same_with_no_atom_moved_eV": 1.97, "element_as": "ferromagnetic fcc Co (space group Fm-3m, lower in r²SCAN than its usual form)", "change_of_net_moment_muB": -1.9}, "ground_state": {"method": "r²SCAN", "program": "dft", "energy_above_hull_meV_per_atom": 29, "magnetic_order": "ferromagnetic"}, "notes_on_the_results": {"notes": ["Of the sites that DFT relaxed, the cheapest is Co2.", "Relaxing moves the nearest atoms: 4 Fe by 0.16 Å inwards on average; 10 Co by between 0.08 Å inwards and 0.05 Å outwards.", "A learned potential (PET-OMat) gave DFT its first guesses. It also pushed the atoms around this vacancy to look for other minima, and the lowest that it reached in that way led DFT to the same energy as another starting structure. Also relaxed: Co1, 0.20 eV higher (its largest move is Co's 0.02 Å).", "The crystal lies above a mixture that has elemental Co, so Co's chemical potential in it may be above the element's, which would raise the energy by as much."]}, "run_times": {"this_property": ["The learned potential PET-OMat, relaxations of a supercell with a vacancy (63 atoms, 2 defect positions): 47 s on 16 vCPUs (AMD EPYC).", "r²SCAN relaxation in a fixed cell, 5 runs (3×3×3 k-mesh, spin-polarised): from 48 s (63 atoms, 5 steps) to 3.4 min (63 atoms, 9 steps) on 16 vCPUs (AMD EPYC), summing to 11 min.", "r²SCAN single point, 2 runs (4 atoms, spin-polarised): 5 s (432 k-points) and 10 s (3,456 k-points) on 4 vCPUs (AMD EPYC).", "r²SCAN single point, 3 runs (63 atoms, spin-polarised): from 59 s (3×3×3 k-mesh) to 3.2 min (6×6×6 k-mesh) on 16 vCPUs (AMD EPYC), summing to 5.8 min.", "Together these used 4.8 vCPU-hours.", "Its runs, timed or not, include those on the perfect crystal, but not any shared ones behind its element's energy."]}}